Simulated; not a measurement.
{"formula": "K3B6O10Br", "space_group": "R3m", "property": "relaxed structure and ground state", "method": {"name": "r²SCAN", "program": "ABINIT 10.8.3", "in_general": "The crystal is relaxed with density functional theory in ABINIT, a plane-wave PAW code, using r²SCAN, a meta-GGA functional, with spin. DFT starts from a learned potential's guess (PET-MAD or PET-OMat) where that lies near the starting structure, and from the starting structure too where the guess goes far. A few collinear magnetic orders are tried wherever a moment survives, and the relaxation keeps the starting symmetry unless such an order lowers it. All this is at 0 K, for perfectly ordered crystals, without zero-point energy, spin–orbit coupling, a Hubbard U or long-range dispersion forces. ABINIT's PAW files are the JTH set, which was made with PBE.", "caveats": ["With this program's PAW files, the formation energies of some oxides, nitrides and fluorides lay 0.04 to 0.07 eV per atom from another program's in tests."]}, "structure": {"cell": {"a": 10.124, "c": 8.872}, "sites": [["K", "9b", 0.1526, 0.8474, 0], ["B", "9b", 0.15, 0.85, 0.5535], ["B", "9b", 0.2461, 0.7539, 0.3358], ["O", "3a", 0, 0, 0.6628], ["O", "9b", 0.222, 0.778, 0.4923], ["O", "18c", 0.1004, 0.433, 0.2571], ["Br", "3a", 0, 0, 0.2208]], "relaxed_in": "r²SCAN", "starting_structure": "a measured one from the Crystallography Open Database", "before_relaxation": {"space_group": "R3m", "cell": {"a": 10.125, "c": 8.869}, "sites": [["K", "9b", 0.1531, 0.8469, 0], ["B", "9b", 0.1499, 0.8501, 0.5553], ["B", "9b", 0.2463, 0.7537, 0.3378], ["O", "3a", 0, 0, 0.6652], ["O", "9b", 0.2218, 0.7782, 0.4939], ["O", "18c", 0.1006, 0.4331, 0.2584], ["Br", "3a", 0, 0, 0.2214]]}}, "values": {"volume_Å3_per_atom": 13.12, "density_g_per_cm3": 2.67, "formation_energy_eV_per_atom": -2.531, "band_gap_eV": 5.92, "least_direct_gap_eV": 5.92, "magnetic_order": "none"}, "measured": ["Measured at an unlisted temperature: a = 10.125 Å and c = 8.869 Å (Xia et al., Journal of Applied Crystallography, 2016; COD 2300613). The relaxed volume is the same. In the measured cell, the relaxed fractional coordinates put every atom within 0.02 Å of its measured place."], "notes_on_the_results": {"notes": ["Relaxed K₃B₆O₁₀Br: space group R3m, 20 atoms in the primitive cell, 13.12 Å³ per atom, 2.67 g/cm³", "Neighbours: K has 6 O (4 at 2.80 and 2 at 2.85 Å) and 2 Br at 3.32 Å. B1 has 3 O (2 at 1.36 and 1 at 1.37 Å). B2 has 4 O (1 at 1.45, 2 at 1.46 and 1 at 1.53 Å). O1 has 3 B at 1.53 Å. O2 and O3 have 2 B at 1.36 to 1.46 Å (125 to 130° apart) and 2 K at 2.80 to 2.85 Å. Br has 6 K at 3.32 Å. The shortest K–B distance is 3.15 Å.", "Formation energy: −2.531 eV per atom, from bcc K (space group Im-3m), α-rhombohedral B (space group R-3m), O₂ molecules and solid Br₂ (space group Cmce).", "Magnetism: no moments survive from a start with parallel spins.", "Band gap (r²SCAN): 5.92 eV, direct, at Γ."]}, "run_times": {"this_calculation": ["ABINIT, r²SCAN single point, 2 runs (20 atoms): 3.1 min (3×3×3 k-mesh, spin-polarised, light settings) and 3.9 min (100 k-points) on 16 vCPUs (AMD EPYC).", "The learned potential PET-OMat, finite-difference Hessian to precondition DFT's relaxation (20 atoms): 11 s on 4 vCPUs (AMD EPYC).", "ABINIT, r²SCAN relaxation (20 atoms, 3×3×3 k-mesh, 5 steps): 8.4 min on 16 vCPUs (AMD EPYC).", "ABINIT, r²SCAN single point with band energies (20 atoms, 54 k-points, bands at 42 k-points): 4.1 min on 16 vCPUs (AMD EPYC).", "Together these used 5.2 vCPU-hours."]}}